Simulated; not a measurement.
{"formula": "Rb3LiPu2O9", "space_group": "P-3m1", "property": "relaxed structure and formation energy", "method": {"name": "r²SCAN+U (U = 1 eV on Pu)", "program": "dft", "known_error": "On 18 oxides and halides of Np and Pu in our tests, each left out of the fit of its elements' energies, it missed measured formation enthalpies by 0.04 eV per atom on average, but, partly against estimated enthalpies, it put some halides 0.05 to 0.27 too low."}, "notes": ["A learned potential took the relaxation's first steps, and DFT finished it. No distortion of lower symmetry was looked for, except any that an order of spins or orbitals brings, so the crystal may be unstable against one.", "The values with spin–orbit coupling rest on a further run, with no atom moved and the spins started along c. All the others leave it out.", "The hull is built from a list of measured and predicted phases of these elements, in the same method. Most of those were relaxed by a learned potential and then loosely by DFT, which in a few left the potential's cell as it was.", "The energies of the metals with a U, and of O₂, F₂ and Cl₂, each have a shift that is fitted to measured formation enthalpies.", "The density takes Pu's mass number as 244.", "A label such as Rb1 counts that element's sites, in the structure's order.", "The formation energy is relative to bcc Rb, bcc Li, Pu's fitted energy and O₂'s fitted energy.", "Our list of phases has no other structure of this formula, so none was compared.", "The moments on plutonium are the spins alone, without the orbital moment, which opposes the spin and is usually as large or larger. The real moments on plutonium, and their order, may be quite different, or they may vanish.", "Plutonium has no stable isotope, so this crystal is radioactive.", "The formation energy isn't corrected for spin–orbit coupling.", "In our tests on NpO₂ and PuO₂, the gap in r²SCAN+U was 0.9 to 1.4 eV too narrow (against the measured gaps in McCleskey et al., J. Appl. Phys. 113, 013515, 2013).", "With spin–orbit coupling a gap in r²SCAN+U is usually too narrow, so it needn't be nearer the real one than the gap without.", "r²SCAN+U can choose the wrong magnetic order, or give one to a crystal that really has none."], "caution": "Some of these results are doubtful; see the notes after them.", "structure": {"cell": {"a": 6.006, "c": 7.411}, "sites": [["Rb", "1a", 0, 0, 0], ["Rb", "2d", "1/3", "2/3", 0.3478], ["Li", "1b", 0, 0, 0.5], ["Pu", "2d", "1/3", "2/3", 0.8356], ["O", "3e", 0.5, 0, 0], ["O", "6i", 0.1817, 0.8183, 0.6881]], "relaxed_in": "r²SCAN+U (U = 1 eV on Pu)", "before_relaxation": {"source": "a calculated one from the Alexandria database", "space_group": "P-3m1", "cell": {"a": 6.088, "c": 7.507}, "sites": [["Rb", "1a", 0, 0, 0], ["Rb", "2d", "1/3", "2/3", 0.3487], ["Li", "1b", 0, 0, 0.5], ["Pu", "2d", "1/3", "2/3", 0.8376], ["O", "3e", 0.5, 0, 0], ["O", "6i", 0.1823, 0.8177, 0.6894]]}}, "values": {"formation_energy_eV_per_atom": -2.227, "energy_above_hull_meV_per_atom": 86, "band_gap_eV": 1.68, "gap_is_direct": true, "least_direct_gap_eV": 1.68, "density_g_per_cm3": 6.42, "volume_Å3_per_atom": 15.43, "magnetic_order": "antiferromagnetic", "kind_of_order_is_decided_in_this_method": true, "net_moment_μB_per_formula_unit": 0.0, "band_gap_with_spin_orbit_eV": 1.25, "dimensions_of_bonding": 3, "is_polar": false, "nearest_neighbours_Å": {"Pu–O": 1.92, "Li–O": 2.35, "Rb–O": 2.97}, "neighbours": {"Rb1": "12 O (6 at 2.99 and 6 at 3.00 Å) [RbO₁₂ cuboctahedron]", "Rb2": "12 O (3 at 2.97, 6 at 3.02 and 3 at 3.11 Å) [RbO₁₂ cuboctahedron]", "Li": "6 O at 2.35 Å [LiO₆ octahedron]", "Pu": "6 O (3 at 1.92 and 3 at 2.12 Å) [PuO₆ octahedron, uneven bonds]", "O1": "2 Pu at 2.12 Å (180° apart) and 4 Rb (2 at 3.00 and 2 at 3.11 Å)", "O2": "1 Pu at 1.92 Å, 1 Li at 2.35 Å and 4 Rb (1 at 2.97, 1 at 2.99 and 2 at 3.02 Å)"}, "shortest_distances_of_other_pairs_Å": {"Rb–Pu": 3.62, "Rb–Li": 3.65}, "lowest_mixture_of_other_formulas": [{"formula": "Rb2Pu2O7", "space_group": "P-1", "share_of_atoms": 0.44, "formation_energy_eV_per_atom": -2.572, "structure_is_by_analogy": true}, {"formula": "Rb2PuO4", "space_group": "I4/mmm", "share_of_atoms": 0.28, "formation_energy_eV_per_atom": -2.441, "structure_is_from": "the Materials Project"}, {"formula": "Li5PuO6", "space_group": "C2/m", "share_of_atoms": 0.16, "formation_energy_eV_per_atom": -2.348, "structure_is_from": "Alexandria"}, {"formula": "RbO2", "space_group": "I4/mmm", "share_of_atoms": 0.12, "formation_energy_eV_per_atom": -1.022, "structure_is_from": "the Materials Project"}], "energy_above_that_mixture_meV_per_atom": 86}, "notes_on_the_results": {"notes": ["Through its 6 O, Li shares corners with 6 Pu. Through its 6 O, Pu shares corners with 3 Li and 3 Pu (Pu–O–Pu 180°). That count leaves out Rb.", "Occupations of the f shells' natural orbitals, out of 1 for each spin, with U = 1 eV on Pu: Pu, majority 0.99, 0.52, 0.50 × 2, 0.28, 0.24 × 2 and minority 0.33, 0.32 × 2, 0.23, 0.21 × 2, 0.00. These 5f orbitals are found without spin–orbit coupling, which would mix them, so the real states are combinations of them.", "The electrons with a U may settle in several states, and this is the lowest that a search found in this cell.", "The band gap is direct, at A."]}, "run_times": {"relaxation_and_ground_state": ["The learned potential PET-OMat, first guess at the structure, which DFT may not use (15 atoms): 6 s on 4 vCPUs (AMD EPYC).", "r²SCAN+U single point, 12 runs: from 6 s (15 atoms, 36 k-points, light settings) to 1.9 min (15 atoms, 144 k-points, spin-polarised) on 4 vCPUs (Intel Xeon), summing to 7.3 min.", "r²SCAN+U single point, 5 runs (spin-polarised): from 18 s (30 atoms, 18 k-points, light settings) to 28 s (30 atoms, 32 k-points, light settings) on 16 vCPUs (Intel Xeon), summing to 2.0 min.", "r²SCAN+U search for the lowest filling of the orbitals, 2 runs (15 atoms, 18 k-points, spin-polarised, light settings): 28 s to 2.4 min each on 4 vCPUs (Intel Xeon).", "r²SCAN+U relaxation (15 atoms, 36 k-points, spin-polarised, 5 steps): 1.7 min on 4 vCPUs (Intel Xeon).", "r²SCAN+U single point with band energies, 2 runs (15 atoms, 144 k-points, spin-polarised): 30 s (bands at 38 k-points) and 35 s (bands at 11 k-points) on 16 vCPUs (Intel Xeon).", "r²SCAN+U single point with band energies (15 atoms, 36 k-points, bands at 8 k-points, spin-polarised): 37 s on 4 vCPUs (Intel Xeon).", "r²SCAN+U+SOC single point with band energies, 2 runs (15 atoms, 36 k-points): 50 s (bands at 8 k-points) and 2.2 min (with a search for the band edges over many further k-points) on 16 vCPUs (Intel Xeon).", "Together these used 2.5 vCPU-hours."]}}